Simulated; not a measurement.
{"formula": "Li3CaMnN3", "space_group": "R-3", "property": "magnetic ordering temperature, exchange couplings and magnons", "method": {"name": "r²SCAN linear response, with a classical Monte Carlo", "program": "The DFT code and UppASD 6.0.2"}, "notes": ["The spins are turned slightly, with all the electrons free to relax, and the energy is mapped on E = −Σ J e·e over pairs of unit vectors, so a positive J favours parallel spins.", "The magnons are from linear spin-wave theory without anisotropy.", "The Curie–Weiss temperature is much rougher than an ordering temperature, and can have the wrong sign where couplings compete.", "A coupling's neighbours are the number of such pairs that an atom of its first site has, on average.", "With the same couplings, quantum spins S would have mean-field and Curie–Weiss temperatures (S + 1)/S times as large as these classical ones.", "The remaining notes are on the crystal's structure and ground state.", "r²SCAN can choose the wrong magnetic order, or give one to a crystal that really has none."], "caution": "The crystal's structure or ground state is in some doubt; see the notes after the results.", "structure": {"cell": {"a": 5.698, "c": 18.412}, "sites": [["Li", "18f", 0.0237, 0.3927, 0.3708], ["Ca", "6c", 0, 0, 0.1625], ["Mn", "6c", 0, 0, 0.4363], ["N", "18f", 0.0058, 0.3017, 0.5868]], "relaxed_in": "r²SCAN", "starting_structure": "a calculated one from the Materials Project"}, "values": {"neel_temperature_K": 36, "mean_field_temperature_K": 427, "curie_weiss_temperature_K": -424, "model_keeps_the_order": true, "magnon_bandwidth_meV": 43, "fastest_magnon_speed_km_per_s": 15, "slowest_magnon_speed_km_per_s": 7.6, "mean_spins_with_what_they_induce_μB": {"Mn": 2.12}, "chief_couplings": [{"pair": "Mn–Mn", "distance_Å": 2.35, "neighbours": 1, "spins": "opposed", "J_meV": -103.6}, {"pair": "Mn–Mn", "distance_Å": 5.02, "neighbours": 3, "spins": "opposed", "J_meV": -0.37}, {"pair": "Mn–Mn", "distance_Å": 6.16, "neighbours": 3, "spins": "opposed", "J_meV": -1.4}, {"pair": "Mn–Mn", "distance_Å": 6.16, "neighbours": 3, "spins": "opposed", "J_meV": -0.3}]}, "ground_state": {"method": "r²SCAN", "program": "dft", "energy_above_hull_meV_per_atom": 0, "magnetic_order": "antiferromagnetic"}, "notes_on_the_results": {"notes": ["In this calculation it is an insulator.", "All of one atom's couplings add up to: Mn +110 meV. In such a sum each counts as positive where it favours this order. The model fades them out between 7 and 14 Å, and each sum is of the faded ones, though the chief couplings are given whole. In the model, parallel spins lie 110 meV per spin above this order, with the structure held.", "In the model this order is stable against every small turn, so no spiral, canting or other order lies lower.", "The response is on a k-mesh of 100 points, with a smearing of 0.05 eV.", "For Cr, Mn, Fe and Ni, r²SCAN's couplings are usually too strong (judging by Alaei et al., arXiv:2504.15764). Classical spins order too low, which partly hides that in the temperature.", "The remaining notes are on the crystal's structure and ground state.", "Without a U, the gap in r²SCAN of a compound with moments on an open d shell can be several times too narrow."]}, "run_times": {"this_property": ["r²SCAN single point (16 atoms, 98 k-points, spin-polarised, light settings): 16 s on 4 vCPUs (AMD EPYC).", "r²SCAN single point with exchange couplings (16 atoms, 100 k-points, spin-polarised): 2.8 min on 4 vCPUs (Intel Xeon).", "UppASD, classical Heisenberg Monte Carlo temperature scan with the model's ground state and spin waves (2 spins and 130 couplings per cell, supercells of some thousands of spins): 3.3 min on 2 vCPUs (AMD EPYC).", "Together these used 19 vCPU-minutes."]}}